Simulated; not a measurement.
{"subject": "Diffusion of O in place of N, with one N vacancy, along the Σ5 (210)[001] symmetric tilt boundary of ZrN (rock salt)", "series": ["Vacancies, alone or with a guest, diffusing along the Σ5 (210)[001] symmetric tilt boundary of ZrN (rock salt), in which the moving element changes", "Diffusion of O in place of N, with one N vacancy, along grain boundaries of ZrN (rock salt), in which the boundary changes"], "method": "Plane-wave PAW r²SCAN, at a cutoff of 540 eV, with no spin–orbit coupling, zero-point energy, tunnelling or entropy. The periodic cell has 144 sites and one defect, 8.6 Å from its images. Its size is fixed, as are the atoms at its second boundary, 13.4 Å away. The perfect crystal's cell has 128 sites, and meshes that are about as dense. A learned potential proposed the defect's forms and the hops between them, some of several atoms at once, within about 4.5 Å of the boundary. An optimiser of ours then relaxed on r²SCAN's forces the forms that might be lowest, and the forms and saddles of the lowest routes, aiming at 0.03 eV/Å, on 5 k-points and with a Gaussian smearing of 0.25 eV. Those runs had no spin. Hops in which atoms pass from site to site in a ring round the cell were left out. Each relaxed hop was traced from end to end, in steps that move no atom by more than about 1 Å, so a short one may have no points but its ends and its top. No frequencies were calculated. Each energy is a single point on 29 k-points, with a search for lower electronic states, extrapolated from a smearing of 0.15 eV. There the program solves a few k-points and interpolates to the rest, and the search's trials take a coarser mesh. The other methods are such single points on r²SCAN's deciding structures, on 29 k-points, scaled to their own volume of ZrN: PBEsol (510 eV, lengths × 0.9925) and RPBE (510 eV, lengths × 1.0074). Lengths, charges and moments are r²SCAN's. A route is a chain of hops that carries O on without end, at least partly along the named direction, and its migration barrier is its highest point over that defect's lowest form. A guest and its vacancy or extra atom travel together, within about half the cell's width, so routes on which they part are left out. Of the host's atoms only N was sent from site to site, so forms and routes with antisites weren't sought, though any that turned up count. They could raise or lower the barrier. Each migration barrier counts from the lowest state in its own cell, so where the boundary binds the mover it can have a higher one than the crystal and still carry more.", "known_errors": "In random cases without a gap, a second search, twice as hard and on another potential, changed the easiest direction's value by 0.03 eV on average (2% of the mean value), and by over 0.1 eV in 4 of 32, and the other direction's by 0.02 eV on average (1% of the mean value), and by over 0.1 eV in 3 of 32. In tests, mostly of metals' grain boundaries, a new search in a cell of about twice the area changed the easiest direction's value by 0.15 eV on average (8% of the mean value), and by over 0.1 eV in 7 of 12, and the other direction's by 0.13 eV on average (6% of the mean value), and by over 0.1 eV in 3 of 11. One ordered boundary or interface at 0 K isn't a real one, which is more disordered and has many routes.", "lab_check": "Too few measurements could be compared to pass or fail our migration barriers in conducting compounds. The mean error of r²SCAN was 1.56 eV for 3 loosely measured activation energies of guests in films of TiN (205% of their size, with all of ours too high). Such measurements disagree widely, and a film may have open gaps between its grains.", "clean_boundary": {"method": "r²SCAN", "crystal": "rock salt", "sigma": 5, "disorientation_deg": 36.87, "energy_J_m2": 1.931, "excess_volume_A": 1.07, "work_of_separation_J_m2": 2.58, "roomiest_hole_radius_A": 2.63, "roomiest_hole_radius_in_the_bulk_A": 1.99, "repeat_in_coincidence_cells": 1, "found_by": "A search of 1,109 trials on interatomic potentials, ranked by the learned PET-MAD, varied the grains' slide, the boundary's number of atoms and its repeat, at the crystal's composition. r²SCAN relaxed the lowest candidates, and this is the lowest of those that ended soundly, or the simplest that ties with it. Another form lies within 3% of its energy."}, "in_the_perfect_crystal": [{"defect": "O in place of N, with one N vacancy", "searched": {"PET-MAD": {"starts": 20, "forms": 14, "paths": 49}, "r²SCAN": {"forms": 7, "paths": 2}}, "forms": [{"form": "A", "O": {"neighbours_A": {"Zr": [2.37, 2.37, 2.37, 2.37, 2.37, 2.37]}, "next_atom_beyond_those_A": 3.22, "Voronoi_volume_A3": 13.2, "from_the_nearest_N_site_A": 0.0, "Bader_charge_e": -1.53}, "emptiest_N_site_before_it_was_emptied": {"neighbours_A": {"Zr": [2.29, 2.29, 2.29, 2.29, 2.29, 2.29]}, "next_atom_beyond_those_A": 3.24, "Voronoi_volume_A3": 12.1}, "nearest_atom_to_that_site_now_A": 2.32, "O_to_that_A": 6.49, "over_the_lowest_form_eV": {"r²SCAN": 0.0}}, {"form": "B", "O": {"neighbours_A": {"Zr": [2.37, 2.37, 2.37, 2.37, 2.37, 2.38]}, "next_atom_beyond_those_A": 3.22, "Voronoi_volume_A3": 13.2, "from_the_nearest_N_site_A": 0.01, "Bader_charge_e": -1.53}, "emptiest_N_site_before_it_was_emptied": {"neighbours_A": {"Zr": [2.29, 2.29, 2.29, 2.29, 2.29, 2.29]}, "next_atom_beyond_those_A": 3.24, "Voronoi_volume_A3": 12.1}, "nearest_atom_to_that_site_now_A": 2.32, "O_to_that_A": 7.24, "over_the_lowest_form_eV": {"r²SCAN": 0.02}}, {"form": "C", "O": {"neighbours_A": {"Zr": [2.33, 2.33, 2.36, 2.36, 2.37, 2.37]}, "next_atom_beyond_those_A": 3.19, "Voronoi_volume_A3": 13.0, "from_the_nearest_N_site_A": 0.04, "Bader_charge_e": -1.53}, "emptiest_N_site_before_it_was_emptied": {"neighbours_A": {"Zr": [2.29, 2.29, 2.29, 2.29, 2.29, 2.29]}, "next_atom_beyond_those_A": 3.24, "Voronoi_volume_A3": 12.1}, "nearest_atom_to_that_site_now_A": 2.32, "O_to_that_A": 3.28, "over_the_lowest_form_eV": {"r²SCAN": 0.05}}, {"form": "D", "O": {"neighbours_A": {"Zr": [1.99, 1.99, 2.11, 2.11], "N": [2.38, 2.38]}, "next_atom_beyond_those_A": 3.58, "Voronoi_volume_A3": 12.1, "from_the_nearest_N_site_A": 1.84, "Bader_charge_e": -1.39}, "emptiest_N_site_before_it_was_emptied": {"neighbours_A": {"Zr": [2.29, 2.29, 2.29, 2.29, 2.29, 2.29]}, "next_atom_beyond_those_A": 3.24, "Voronoi_volume_A3": 12.1}, "nearest_atom_to_that_site_now_A": 1.85, "O_to_that_A": 1.85, "over_the_lowest_form_eV": {"r²SCAN": 1.77}}, {"form": "E", "O": {"neighbours_A": {"Zr": [2.18, 2.2, 2.21, 2.53, 2.53, 2.65], "N": [2.44]}, "next_atom_beyond_those_A": 2.94, "Voronoi_volume_A3": 12.4, "from_the_nearest_N_site_A": 0.37, "Bader_charge_e": -1.46}, "emptiest_N_site_before_it_was_emptied": {"neighbours_A": {"Zr": [2.29, 2.29, 2.29, 2.29, 2.29, 2.29]}, "next_atom_beyond_those_A": 3.24, "Voronoi_volume_A3": 12.1}, "nearest_atom_to_that_site_now_A": 1.87, "O_to_that_A": 3.56, "host_atoms_well_off_their_sites": 1, "over_the_lowest_form_eV": {"r²SCAN": 2.72}}], "main_hops": [{"hop": 1, "between_forms": ["C", "D"], "atoms_that_move_A": [["O", 1.88]], "O_at_the_top": {"neighbours_A": {"Zr": [1.98, 1.98, 2.14]}, "next_atom_beyond_those_A": 2.56, "Voronoi_volume_A3": 13.4, "Bader_charge_e": -1.41}, "top_over_its_two_ends_eV": {"r²SCAN": [2.18, 0.46]}, "top_over_the_lowest_form_eV": {"r²SCAN": 2.22}}, {"hop": 2, "between_forms": ["C", "E"], "atoms_that_move_A": [["N", 1.87]], "N_at_the_top": {"neighbours_A": {"Zr": [1.97, 2.0, 2.08, 2.52], "O": [2.56], "N": [2.57]}, "next_atom_beyond_those_A": 3.2, "Voronoi_volume_A3": 13.0, "Bader_charge_e": -1.73}, "top_over_its_two_ends_eV": {"r²SCAN": [3.04, 0.36]}, "top_over_the_lowest_form_eV": {"r²SCAN": 3.08}}], "lowest_route_in_any_direction": {"hops_in_a_repeat": 8, "repeat_A": 3.24, "highest_hop": 2, "migration_barrier_eV": {"r²SCAN": 3.08, "PBEsol": 3.2, "RPBE": 2.83}}}], "at_the_boundary": [{"defect": "O in place of N, with one N vacancy", "searched": {"PET-MAD": {"starts": 79, "forms": 148, "paths": 1294}, "r²SCAN": {"forms": 47, "paths": 27, "further_tops_looked_at": 47}}, "forms": [{"form": "A", "O": {"height_A": 1.13, "neighbours_A": {"Zr": [2.22, 2.24, 2.28, 2.36, 2.36]}, "next_atom_beyond_those_A": 3.1, "Voronoi_volume_A3": 15.3, "from_the_nearest_N_site_A": 0.07, "Bader_charge_e": -1.52, "moment_muB": 0.0}, "emptiest_N_site_before_it_was_emptied": {"height_A": 2.1, "neighbours_A": {"Zr": [2.14, 2.2, 2.29, 2.29, 2.29]}, "next_atom_beyond_those_A": 3.16, "Voronoi_volume_A3": 15.7}, "nearest_atom_to_that_site_now_A": 2.27, "O_to_that_A": 3.78, "over_the_lowest_form_eV": {"r²SCAN": 0.0}}, {"form": "B", "O": {"height_A": 1.07, "neighbours_A": {"Zr": [2.19, 2.19, 2.35, 2.35, 2.35]}, "next_atom_beyond_those_A": 3.09, "Voronoi_volume_A3": 16.3, "from_the_nearest_N_site_A": 0.1, "Bader_charge_e": -1.52, "moment_muB": 0.01}, "emptiest_N_site_before_it_was_emptied": {"height_A": 2.1, "neighbours_A": {"Zr": [2.14, 2.2, 2.29, 2.29, 2.29]}, "next_atom_beyond_those_A": 3.16, "Voronoi_volume_A3": 15.7}, "nearest_atom_to_that_site_now_A": 2.26, "O_to_that_A": 3.47, "over_the_lowest_form_eV": {"r²SCAN": 0.05}}, {"form": "C", "O": {"height_A": 1.08, "neighbours_A": {"Zr": [2.2, 2.25, 2.31, 2.33, 2.37]}, "next_atom_beyond_those_A": 3.14, "Voronoi_volume_A3": 15.5, "from_the_nearest_N_site_A": 0.02, "Bader_charge_e": -1.52, "moment_muB": 0.01}, "emptiest_N_site_before_it_was_emptied": {"height_A": 2.1, "neighbours_A": {"Zr": [2.14, 2.2, 2.29, 2.29, 2.29]}, "next_atom_beyond_those_A": 3.16, "Voronoi_volume_A3": 15.7}, "nearest_atom_to_that_site_now_A": 2.24, "O_to_that_A": 3.15, "over_the_lowest_form_eV": {"r²SCAN": 0.06}}, {"form": "D", "O": {"height_A": 1.1, "neighbours_A": {"Zr": [2.19, 2.27, 2.27, 2.33, 2.36]}, "next_atom_beyond_those_A": 3.14, "Voronoi_volume_A3": 15.4, "from_the_nearest_N_site_A": 0.05, "Bader_charge_e": -1.52, "moment_muB": 0.01}, "emptiest_N_site_before_it_was_emptied": {"height_A": 1.07, "neighbours_A": {"Zr": [2.16, 2.23, 2.28, 2.29, 2.29]}, "next_atom_beyond_those_A": 3.14, "Voronoi_volume_A3": 14.9}, "nearest_atom_to_that_site_now_A": 2.15, "O_to_that_A": 3.17, "over_the_lowest_form_eV": {"r²SCAN": 0.21}}, {"form": "E", "O": {"height_A": 2.21, "neighbours_A": {"Zr": [2.18, 2.22, 2.23, 2.37, 2.37]}, "next_atom_beyond_those_A": 3.1, "Voronoi_volume_A3": 15.6, "from_the_nearest_N_site_A": 0.11, "Bader_charge_e": -1.5, "moment_muB": 0.0}, "emptiest_N_site_before_it_was_emptied": {"height_A": 1.07, "neighbours_A": {"Zr": [2.16, 2.23, 2.28, 2.29, 2.29]}, "next_atom_beyond_those_A": 3.14, "Voronoi_volume_A3": 14.9}, "nearest_atom_to_that_site_now_A": 2.15, "O_to_that_A": 3.22, "over_the_lowest_form_eV": {"r²SCAN": 0.23}}, {"form": "F", "O": {"height_A": 2.21, "neighbours_A": {"Zr": [2.21, 2.23, 2.26, 2.37, 2.39]}, "next_atom_beyond_those_A": 3.11, "Voronoi_volume_A3": 16.0, "from_the_nearest_N_site_A": 0.11, "Bader_charge_e": -1.49, "moment_muB": 0.01}, "emptiest_N_site_before_it_was_emptied": {"height_A": 1.07, "neighbours_A": {"Zr": [2.16, 2.23, 2.28, 2.29, 2.29]}, "next_atom_beyond_those_A": 3.14, "Voronoi_volume_A3": 14.9}, "nearest_atom_to_that_site_now_A": 2.16, "O_to_that_A": 5.11, "over_the_lowest_form_eV": {"r²SCAN": 0.25}}, {"form": "G", "O": {"height_A": 0.39, "neighbours_A": {"Zr": [1.98, 2.04]}, "next_atom_beyond_those_A": 2.84, "Voronoi_volume_A3": 20.2, "from_the_nearest_N_site_A": 2.51, "Bader_charge_e": -1.32, "moment_muB": -0.0}, "emptiest_N_site_before_it_was_emptied": {"height_A": 2.1, "neighbours_A": {"Zr": [2.14, 2.2, 2.29, 2.29, 2.29]}, "next_atom_beyond_those_A": 3.16, "Voronoi_volume_A3": 15.7}, "nearest_atom_to_that_site_now_A": 2.28, "O_to_that_A": 2.89, "over_the_lowest_form_eV": {"r²SCAN": 1.04}}, {"form": "H", "O": {"height_A": 0.01, "neighbours_A": {"Zr": [2.09, 2.09]}, "next_atom_beyond_those_A": 2.94, "Voronoi_volume_A3": 19.3, "from_the_nearest_N_site_A": 2.12, "Bader_charge_e": -1.38}, "emptiest_N_site_before_it_was_emptied": {"height_A": 1.07, "neighbours_A": {"Zr": [2.16, 2.23, 2.28, 2.29, 2.29]}, "next_atom_beyond_those_A": 3.14, "Voronoi_volume_A3": 14.9}, "nearest_atom_to_that_site_now_A": 2.06, "O_to_that_A": 2.13, "over_the_lowest_form_eV": {"r²SCAN": 1.07}}, {"form": "I", "O": {"height_A": 1.17, "neighbours_A": {"Zr": [2.18, 2.24, 2.27, 2.29, 2.43], "N": [2.61]}, "next_atom_beyond_those_A": 3.05, "Voronoi_volume_A3": 15.0, "from_the_nearest_N_site_A": 0.2, "Bader_charge_e": -1.47, "moment_muB": 0.01}, "emptiest_N_site_before_it_was_emptied": {"height_A": 2.1, "neighbours_A": {"Zr": [2.14, 2.2, 2.29, 2.29, 2.29]}, "next_atom_beyond_those_A": 3.16, "Voronoi_volume_A3": 15.7}, "nearest_atom_to_that_site_now_A": 2.04, "O_to_that_A": 3.87, "host_atoms_well_off_their_sites": 1, "over_the_lowest_form_eV": {"r²SCAN": 1.35}}, {"form": "J", "O": {"height_A": 2.19, "neighbours_A": {"Zr": [2.16, 2.2, 2.23, 2.45, 2.5]}, "next_atom_beyond_those_A": 3.07, "Voronoi_volume_A3": 15.6, "from_the_nearest_N_site_A": 0.21, "Bader_charge_e": -1.47, "moment_muB": 0.01}, "emptiest_N_site_before_it_was_emptied": {"height_A": 1.07, "neighbours_A": {"Zr": [2.16, 2.23, 2.28, 2.29, 2.29]}, "next_atom_beyond_those_A": 3.14, "Voronoi_volume_A3": 14.9}, "nearest_atom_to_that_site_now_A": 2.1, "O_to_that_A": 4.98, "host_atoms_well_off_their_sites": 1, "over_the_lowest_form_eV": {"r²SCAN": 2.02}}], "main_hops": [{"hop": 1, "between_forms": ["D", "H"], "atoms_that_move_A": [["O", 2.12]], "O_at_the_top": {"height_A": 0.66, "neighbours_A": {"Zr": [2.07, 2.11, 2.35]}, "next_atom_beyond_those_A": 2.76, "Voronoi_volume_A3": 18.4, "Bader_charge_e": -1.41}, "top_over_its_two_ends_eV": {"r²SCAN": [1.15, 0.28]}, "top_over_the_lowest_form_eV": {"r²SCAN": 1.35}}, {"hop": 2, "between_forms": ["F", "G"], "atoms_that_move_A": [["O", 2.93]], "O_at_the_top": {"height_A": 0.9, "neighbours_A": {"Zr": [2.01, 2.4, 2.59, 2.63], "N": [2.71]}, "next_atom_beyond_those_A": 2.79, "Voronoi_volume_A3": 18.5, "Bader_charge_e": -1.37}, "top_over_its_two_ends_eV": {"r²SCAN": [1.39, 0.6]}, "top_over_the_lowest_form_eV": {"r²SCAN": 1.64}}, {"hop": 3, "between_forms": ["I", "D"], "atoms_that_move_A": [["N", 2.25]], "N_at_the_top": {"height_A": 0.87, "neighbours_A": {"Zr": [2.03, 2.11]}, "next_atom_beyond_those_A": 2.93, "Voronoi_volume_A3": 19.1, "Bader_charge_e": -1.69, "moment_muB": -0.0}, "top_over_its_two_ends_eV": {"r²SCAN": [0.78, 1.92]}, "top_over_the_lowest_form_eV": {"r²SCAN": 2.13}}, {"hop": 4, "between_forms": ["J", "F"], "atoms_that_move_A": [["N", 2.05]], "N_at_the_top": {"height_A": 0.65, "neighbours_A": {"Zr": [2.07, 2.08, 2.31]}, "next_atom_beyond_those_A": 2.73, "Voronoi_volume_A3": 17.9, "Bader_charge_e": -1.74}, "top_over_its_two_ends_eV": {"r²SCAN": [0.33, 2.11]}, "top_over_the_lowest_form_eV": {"r²SCAN": 2.36}}, {"hop": 5, "between_forms": ["one that isn't listed", "E"], "atoms_that_move_A": [["N", 2.27]], "N_at_the_top": {"height_A": 0.97, "neighbours_A": {"Zr": [2.14, 2.24, 2.46]}, "next_atom_beyond_those_A": 2.82, "Voronoi_volume_A3": 18.8, "Bader_charge_e": -1.74, "moment_muB": 0.0}, "top_over_the_lowest_form_eV": {"r²SCAN": 2.39}}, {"hop": 6, "between_forms": ["one that isn't listed", "D"], "atoms_that_move_A": [["N", 2.35]], "N_at_the_top": {"height_A": 0.93, "neighbours_A": {"Zr": [2.23, 2.25, 2.37]}, "next_atom_beyond_those_A": 2.88, "Voronoi_volume_A3": 18.8, "Bader_charge_e": -1.75, "moment_muB": -0.0}, "top_over_the_lowest_form_eV": {"r²SCAN": 2.4}}, {"hop": 7, "between_forms": ["E", "J"], "atoms_that_move_A": [["N", 2.38]], "N_at_the_top": {"height_A": 0.59, "neighbours_A": {"Zr": [2.06, 2.09, 2.36]}, "next_atom_beyond_those_A": 2.75, "Voronoi_volume_A3": 18.1, "Bader_charge_e": -1.73}, "top_over_its_two_ends_eV": {"r²SCAN": [2.22, 0.42]}, "top_over_the_lowest_form_eV": {"r²SCAN": 2.45}}], "lowest_route_along_[001]": {"hops_in_a_repeat": 12, "repeat_A": {"[001]": 4.58, "[1-20]": 0.0}, "highest_hop": 3, "migration_barrier_eV": {"r²SCAN": 2.13, "PBEsol": 2.05, "RPBE": 1.88}}, "lowest_route_along_[1-20]": {"hops_in_a_repeat": 21, "repeat_A": {"[001]": 2.29, "[1-20]": 5.13}, "highest_hop": 7, "migration_barrier_eV": {"r²SCAN": 2.45, "PBEsol": 2.43, "RPBE": 2.22}}}], "result": {"in the perfect crystal": {"migration_barrier_eV": {"r²SCAN": 3.08, "PBEsol": 3.2, "RPBE": 2.83}}, "along [001]": {"migration_barrier_eV": {"r²SCAN": 2.13, "PBEsol": 2.05, "RPBE": 1.88}}, "along [1-20]": {"migration_barrier_eV": {"r²SCAN": 2.45, "PBEsol": 2.43, "RPBE": 2.22}}, "segregation_energy_eV_negative_if_bound": {"r²SCAN": -0.38, "PBEsol": -0.33, "RPBE": -0.18}, "easiest_top_over_the_lowest_state_in_the_perfect_crystal_eV": {"r²SCAN": 1.75, "PBEsol": 1.72, "RPBE": 1.7}, "easiest_direction_less_the_perfect_crystal_eV": {"r²SCAN": -0.95, "PBEsol": -1.15, "RPBE": -0.95}, "agreement": "The methods agree on the sign. In r²SCAN, PBEsol and RPBE the migration barrier is lower along the boundary. They span 0.20 eV, or 17% of the largest.", "with_the_segregation_energy_counted": {"about": "That difference plus the segregation energy is the change in the activation energy of the flux that this defect carries, while it's dilute and in equilibrium with the perfect crystal. A strongly bound one soon fills its sites, and then gains less. Another defect may carry more.", "easiest_direction_less_the_perfect_crystal_eV": {"r²SCAN": -1.34, "PBEsol": -1.48, "RPBE": -1.12}, "agreement": "The methods agree on the sign. In r²SCAN, PBEsol and RPBE that flux has a lower activation energy along the boundary. They span 0.36 eV, or 24% of the largest."}, "log10_rates": {"about": "The common logarithm of (kT/h) exp(−E/kT), per second, with that migration barrier as E. The prefactor is assumed, and entropies and correlation are left out, so it may be off by a few powers of ten. It's for a defect that is already there.", "at_100_C": {"easiest direction": {"r²SCAN": -15.9, "PBEsol": -14.8, "RPBE": -12.5, "spread": 3.4}, "perfect crystal": {"r²SCAN": -28.7, "PBEsol": -30.3, "RPBE": -25.3, "spread": 5.0}}, "at_400_C": {"easiest direction": {"r²SCAN": -2.8, "PBEsol": -2.2, "RPBE": -0.9, "spread": 1.9}, "perfect crystal": {"r²SCAN": -9.9, "PBEsol": -10.8, "RPBE": -8.0, "spread": 2.8}}}}, "structures": {"of": "O in place of N, with one N vacancy, at the boundary, relaxed in r²SCAN", "cell_A": [[6.8788, 5.1272, 0.0], [-6.8788, 5.1272, 0.0], [0.0, 0.0, 26.7479]], "boundary_at_z_A": 13.37, "symbols": "Zr Zr Zr Zr Zr Zr N N N N N N Zr Zr Zr Zr Zr Zr Zr Zr Zr Zr Zr Zr Zr Zr Zr Zr Zr Zr Zr Zr Zr Zr Zr Zr Zr Zr Zr Zr Zr Zr Zr Zr Zr Zr Zr Zr Zr Zr Zr Zr Zr Zr Zr Zr Zr Zr Zr Zr Zr Zr Zr Zr Zr Zr Zr Zr Zr Zr Zr Zr Zr Zr Zr Zr Zr Zr N N N N N N N N N N N N N N N N N N N N N N N N N N N N N N N N N N N N N N N N N N N N N N N N N N N N N N N N N N N N N N N N O", "lowest_form_A": [[2.29, 0.89, 1.09], [0.0, 0.89, 25.66], [0.0, 6.02, 1.09], [-2.29, 6.02, 25.66], [4.59, 6.02, 1.09], [2.29, 6.02, 25.66], [0.0, 0.93, 1.07], [2.29, 0.93, 25.68], [-2.29, 6.05, 1.07], [0.0, 6.05, 25.68], [2.29, 6.05, 1.07], [4.59, 6.05, 25.68], [2.29, 4.12, 2.18], [0.0, 2.12, 3.0], [2.29, 0.03, 4.14], [2.29, 3.03, 5.14], [-0.0, 1.01, 6.18], [0.0, 4.12, 7.21], [2.3, 2.08, 8.24], [2.29, 5.08, 9.24], [-0.0, 2.97, 10.3], [2.29, 1.0, 11.2], [2.35, 4.23, 12.29], [-0.0, 4.07, 14.46], [-0.0, 1.04, 15.5], [2.29, 3.05, 16.38], [-0.0, 5.15, 17.53], [0.0, 2.1, 18.5], [2.29, 4.14, 19.53], [2.29, 1.02, 20.59], [-0.0, 3.05, 21.6], [0.0, 0.04, 22.61], [2.29, 2.13, 23.74], [0.0, 4.13, 24.56], [-0.0, 9.25, 2.18], [-2.29, 7.25, 3.01], [0.0, 5.16, 4.14], [0.0, 8.16, 5.14], [-2.29, 6.13, 6.17], [-2.29, 9.24, 7.21], [0.0, 7.2, 8.26], [-0.0, 10.19, 9.23], [-2.3, 8.12, 10.36], [-0.0, 6.16, 11.23], [-0.0, 9.36, 12.3], [-2.28, 9.35, 14.46], [-2.37, 6.15, 15.53], [-0.0, 8.23, 16.39], [-2.29, 10.21, 17.51], [-2.29, 7.22, 18.48], [0.0, 9.24, 19.54], [-0.0, 6.14, 20.57], [-2.29, 8.18, 21.61], [-2.29, 5.17, 22.61], [0.0, 7.26, 23.74], [-2.29, 9.26, 24.56], [4.59, 9.25, 2.18], [2.29, 7.25, 3.0], [4.59, 5.16, 4.14], [4.59, 8.16, 5.14], [2.29, 6.13, 6.17], [2.29, 9.24, 7.21], [4.58, 7.21, 8.24], [4.59, 10.2, 9.24], [2.3, 8.12, 10.36], [4.59, 6.13, 11.2], [4.52, 9.35, 12.3], [2.28, 9.35, 14.46], [2.37, 6.15, 15.53], [4.59, 8.18, 16.38], [2.29, 10.22, 17.52], [2.29, 7.22, 18.48], [4.59, 9.26, 19.53], [4.59, 6.15, 20.59], [2.29, 8.18, 21.61], [2.29, 5.17, 22.61], [4.58, 7.25, 23.74], [2.29, 9.26, 24.56], [-0.0, 4.13, 2.1], [2.29, 2.03, 3.07], [0.0, 0.01, 4.11], [0.0, 3.08, 5.15], [2.29, 1.03, 6.21], [2.29, 4.09, 7.16], [-0.0, 2.02, 8.22], [-0.0, 5.11, 9.3], [2.28, 3.09, 10.32], [-0.0, 0.99, 11.26], [2.26, 4.22, 14.44], [2.3, 1.0, 15.5], [0.0, 3.11, 16.47], [2.3, 5.14, 17.48], [2.29, 2.05, 18.53], [0.0, 4.09, 19.56], [-0.0, 1.04, 20.53], [2.29, 3.09, 21.59], [2.29, 0.01, 22.65], [-0.0, 2.04, 23.67], [2.29, 4.13, 24.64], [-2.29, 9.26, 2.1], [0.0, 7.16, 3.08], [-2.29, 5.13, 4.1], [-2.29, 8.21, 5.15], [-0.0, 6.16, 6.22], [0.0, 9.21, 7.16], [-2.29, 7.16, 8.22], [-2.29, 10.24, 9.27], [-0.0, 8.2, 10.32], [-2.28, 6.11, 11.28], [-2.29, 9.32, 12.3], [-0.0, 9.4, 14.44], [-2.29, 8.23, 16.44], [-0.0, 10.27, 17.48], [0.0, 7.2, 18.54], [-2.3, 9.23, 19.58], [-2.3, 6.17, 20.53], [-0.0, 8.22, 21.6], [0.0, 5.15, 22.65], [-2.29, 7.16, 23.67], [-0.0, 9.26, 24.64], [2.29, 9.26, 2.1], [4.58, 7.16, 3.07], [2.29, 5.13, 4.1], [2.29, 8.2, 5.15], [4.58, 6.15, 6.21], [4.58, 9.21, 7.16], [2.29, 7.16, 8.22], [2.29, 10.24, 9.27], [4.6, 8.22, 10.32], [2.28, 6.11, 11.28], [2.29, 9.32, 12.3], [4.62, 9.35, 14.44], [4.58, 6.12, 15.5], [2.29, 8.23, 16.44], [4.57, 10.26, 17.48], [4.59, 7.18, 18.53], [2.3, 9.23, 19.58], [2.3, 6.18, 20.53], [4.58, 8.22, 21.6], [4.59, 5.14, 22.65], [2.29, 7.16, 23.67], [4.58, 9.26, 24.64], [-0.0, 4.16, 12.25]], "top_of_the_easiest_route_A": [[2.29, 0.89, 1.09], [0.0, 0.89, 25.66], [0.0, 6.02, 1.09], [-2.29, 6.02, 25.66], [4.59, 6.02, 1.09], [2.29, 6.02, 25.66], [0.0, 0.93, 1.07], [2.29, 0.93, 25.68], [-2.29, 6.05, 1.07], [0.0, 6.05, 25.68], [2.29, 6.05, 1.07], [4.59, 6.05, 25.68], [2.29, 4.12, 2.19], [0.0, 2.12, 3.02], [2.29, 0.03, 4.15], [2.29, 3.03, 5.15], [0.0, 1.0, 6.19], [0.01, 4.1, 7.23], [2.31, 2.08, 8.27], [2.29, 5.07, 9.26], [0.0, 2.96, 10.32], [2.3, 0.99, 11.22], [2.35, 4.22, 12.3], [-0.08, 4.32, 14.42], [0.03, 1.07, 15.54], [2.28, 3.05, 16.38], [0.0, 5.12, 17.53], [0.0, 2.12, 18.48], [2.29, 4.14, 19.5], [2.28, 1.02, 20.58], [-0.0, 3.05, 21.59], [-0.0, 0.05, 22.6], [2.29, 2.13, 23.73], [-0.0, 4.13, 24.55], [0.0, 9.25, 2.19], [-2.29, 7.25, 3.02], [0.0, 5.16, 4.15], [0.0, 8.16, 5.15], [-2.29, 6.12, 6.18], [-2.29, 9.23, 7.22], [0.0, 7.18, 8.28], [0.01, 10.2, 9.24], [-2.3, 8.12, 10.4], [0.02, 6.14, 11.32], [0.0, 9.36, 12.28], [-2.18, 9.41, 14.47], [-2.38, 6.18, 15.51], [0.01, 8.19, 16.37], [-2.32, 10.22, 17.47], [-2.28, 7.24, 18.46], [0.01, 9.24, 19.52], [0.0, 6.14, 20.56], [-2.3, 8.18, 21.6], [-2.29, 5.17, 22.6], [-0.0, 7.26, 23.73], [-2.3, 9.26, 24.55], [4.59, 9.25, 2.19], [2.29, 7.25, 3.01], [4.59, 5.16, 4.15], [4.59, 8.16, 5.15], [2.29, 6.12, 6.18], [2.29, 9.23, 7.22], [4.58, 7.2, 8.25], [4.59, 10.21, 9.26], [2.3, 8.1, 10.38], [4.58, 6.11, 11.22], [4.51, 9.31, 12.28], [2.28, 9.38, 14.46], [2.28, 6.17, 15.44], [4.6, 8.19, 16.37], [2.3, 10.23, 17.52], [2.27, 7.21, 18.45], [4.57, 9.27, 19.52], [4.58, 6.15, 20.57], [2.29, 8.18, 21.59], [2.29, 5.17, 22.6], [4.58, 7.26, 23.73], [2.29, 9.26, 24.55], [0.0, 4.13, 2.11], [2.3, 2.03, 3.08], [0.0, 0.0, 4.11], [0.0, 3.08, 5.16], [2.3, 1.03, 6.24], [2.3, 4.08, 7.18], [0.0, 2.02, 8.24], [0.0, 5.12, 9.34], [2.29, 3.08, 10.36], [0.0, 1.0, 11.29], [0.54, 6.25, 14.24], [2.3, 0.99, 15.5], [-0.02, 3.14, 16.41], [2.3, 5.14, 17.48], [2.3, 2.07, 18.51], [-0.01, 4.11, 19.54], [-0.01, 1.04, 20.51], [2.29, 3.1, 21.58], [2.29, 0.02, 22.63], [-0.0, 2.04, 23.66], [2.29, 4.14, 24.63], [-2.29, 9.26, 2.11], [0.0, 7.16, 3.08], [-2.29, 5.13, 4.11], [-2.29, 8.2, 5.16], [0.0, 6.16, 6.23], [0.0, 9.2, 7.18], [-2.28, 7.16, 8.24], [-2.29, 10.23, 9.29], [0.01, 8.19, 10.33], [-2.27, 6.1, 11.32], [-2.28, 9.3, 12.33], [0.03, 9.4, 14.44], [-2.3, 8.24, 16.41], [-0.01, 10.26, 17.46], [-0.01, 7.19, 18.53], [-2.29, 9.24, 19.56], [-2.3, 6.18, 20.52], [-0.01, 8.22, 21.59], [-0.0, 5.15, 22.64], [-2.3, 7.16, 23.67], [-0.0, 9.27, 24.63], [2.3, 9.26, 2.11], [4.59, 7.16, 3.08], [2.3, 5.13, 4.11], [2.3, 8.2, 5.16], [4.59, 6.15, 6.22], [4.59, 9.21, 7.18], [2.29, 7.16, 8.24], [2.3, 10.23, 9.29], [4.6, 8.2, 10.3], [2.29, 6.1, 11.31], [2.29, 9.3, 12.3], [4.56, 9.35, 14.42], [4.63, 6.18, 15.49], [2.31, 8.22, 16.4], [4.56, 10.28, 17.47], [4.58, 7.18, 18.5], [2.29, 9.22, 19.56], [2.3, 6.18, 20.51], [4.58, 8.22, 21.58], [4.58, 5.14, 22.63], [2.29, 7.16, 23.66], [4.58, 9.26, 24.63], [-0.02, 4.1, 12.24]]}, "run_times": ["search for forms and paths on the learned potential PET-MAD (143 atoms): 4,498 s on 16 vCPUs (AMD EPYC).", "r²SCAN relaxations of forms, paths and saddles in the DFT code, 21 runs (143 atoms): 15 to 151 s each on one H100.", "force constants on the learned potential PET-MAD, from which DFT's optimiser starts, 19 runs (143 atoms): 39 to 290 s each on 8 vCPUs (AMD EPYC, Intel Xeon).", "search for forms and paths on the learned potential PET-MAD, 17 runs (127 to 143 atoms): 3 to 1,422 s each on 8 vCPUs (AMD EPYC, Intel Xeon).", "r²SCAN single point, with a search for lower electronic states, in the DFT code, 26 runs (127 to 144 atoms): 29 to 155 s each on one H100.", "PBEsol stresses of the perfect crystal, for its lattice, in the DFT code (2 atoms): 11 s on 16 vCPUs (Intel Xeon).", "PBEsol single point, with a search for lower electronic states, in the DFT code, 10 runs (127 to 144 atoms): 21 to 33 s each on one H100.", "RPBE stresses of the perfect crystal, for its lattice, in the DFT code (2 atoms): 7 s on 16 vCPUs (AMD EPYC).", "RPBE single point, with a search for lower electronic states, in the DFT code, 10 runs (127 to 144 atoms): 21 to 71 s each on one H100.", "r²SCAN relaxations of forms, paths and saddles in the DFT code, 8 runs (127 atoms): 317 to 941 s each on 8 vCPUs (AMD EPYC 9755)."]}